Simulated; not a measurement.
{"formula": "Li4GdSbO6", "space_group": "C2", "property": "relaxed structure and formation energy", "method": {"name": "r²SCAN", "program": "dft", "known_error": "On oxides and halides in our tests, it missed measured formation enthalpies by 0.07 eV per atom and volumes by 1% on average. Its competing phases and elements may have used any of our builds. Put on one zero, their energies agreed within 0.13 meV per atom in nine of ten, but about one magnetic run in fifty ended in another state."}, "notes": ["The values with spin–orbit coupling rest on a further run, with no atom moved and the spins started along c. All the others leave it out.", "The hull is built from a list of measured and predicted phases of these elements, in the same method. Most of those were relaxed by a learned potential and then loosely by DFT, which in a few left the potential's cell as it was.", "A label such as Li1 counts that element's sites, in the structure's order.", "Our list of phases has no other structure of this formula, so none was compared.", "The gap in r²SCAN is typically 20 to 30% too narrow, by our tests.", "r²SCAN can choose the wrong magnetic order, or give one to a crystal that really has none."], "caution": "Some of these results are doubtful; see the notes after them.", "values": {"formation_energy_eV_per_atom": -2.323, "energy_above_hull_meV_per_atom": 60, "cohesive_energy_eV_per_atom": 4.82, "band_gap_eV": 3.73, "gap_is_direct": false, "least_direct_gap_eV": 3.96, "density_g_per_cm3": 5.07, "volume_Å3_per_atom": 10.98, "magnetic_order": "ferromagnetic", "kind_of_order_is_decided_in_this_method": false, "net_moment_μB_per_formula_unit": 7.0, "formation_energy_with_spin_orbit_eV_per_atom": -2.32, "band_gap_with_spin_orbit_eV": 3.71, "dimensions_of_bonding": 3, "is_polar": true, "nearest_neighbours_Å": {"Sb–O": 2.0, "Li–O": 2.01, "Gd–O": 2.27}, "neighbours": {"Li1 and Li2": "6 O (4 at 2.01 to 2.10 and 2 at 2.73 to 2.83 Å) and 1 Li at 2.63 Å [LiO₆ octahedron, uneven bonds, angles 77 to 103°; more O from 3.37 Å]", "Li3": "6 O (2 at 2.04, 2 at 2.29 and 2 at 2.51 Å, the nearest two 117° apart) [LiO₆ octahedron, uneven bonds, angles 77 to 117°]", "Li4": "6 O (2 at 2.22, 2 at 2.25 and 2 at 2.32 Å) [LiO₆ octahedron, angles 74 to 98°]", "Gd": "6 O (2 at 2.27, 2 at 2.30 and 2 at 2.32 Å) [GdO₆ octahedron, angles 76 to 99°]", "Sb": "6 O (4 at 2.00 and 2 at 2.01 Å) [SbO₆ octahedron]", "O1": "1 Sb at 2.00 Å, 4 Li (1 at 2.02, 2 at 2.32 to 2.51 and 1 at 2.83 Å) and 1 Gd at 2.27 Å", "O2": "1 Sb at 2.01 Å, 4 Li (3 at 2.04 to 2.22 and 1 at 2.73 Å) and 1 Gd at 2.30 Å", "O3": "1 Sb at 2.00 Å, 4 Li at 2.01 to 2.29 Å and 1 Gd at 2.32 Å"}, "shortest_distances_of_other_pairs_Å": {"Li–Sb": 2.89, "Li–Gd": 3.15, "Gd–Sb": 3.18}, "lowest_mixture_of_other_formulas": [{"formula": "Li5SbO5", "space_group": "C2/m", "share_of_atoms": 0.458, "formation_energy_eV_per_atom": -2.038, "structure_is_from": "the Materials Project"}, {"formula": "Li3SbO4", "space_group": "P2/c", "share_of_atoms": 0.333, "formation_energy_eV_per_atom": -2.022, "structure_is_from": "the Materials Project"}, {"formula": "Gd2O3", "space_group": "Ia-3", "share_of_atoms": 0.208, "formation_energy_eV_per_atom": -3.722, "structure_is_from": "the Materials Project"}], "energy_above_that_mixture_meV_per_atom": 60}, "structure": {"cell": {"a": 5.414, "b": 9.8, "c": 5.197, "beta": 107.07}, "sites": [["Li", "2a", 0, 0, 0], ["Li", "2a", 0, 0.2681, 0], ["Li", "2a", 0, 0.675, 0], ["Li", "2b", 0, 0.8041, 0.5], ["Gd", "2b", 0, 0.4686, 0.5], ["Sb", "2b", 0, 0.1391, 0.5], ["O", "4c", 0.2084, -0.0068, 0.7342], ["O", "4c", 0.2184, 0.2843, 0.7327], ["O", "4c", 0.2345, 0.1412, 0.2654]], "relaxed_in": "r²SCAN", "before_relaxation": {"source": "a calculated one from the Open Quantum Materials Database", "space_group": "C2", "cell": {"a": 5.431, "b": 9.611, "c": 5.212, "beta": 108.66}, "sites": [["Li", "2a", 0, 0, 0], ["Li", "2a", 0, 0.2912, 0], ["Li", "2a", 0, 0.6814, 0], ["Li", "2b", 0, 0.8221, 0.5], ["Gd", "2b", 0, 0.487, 0.5], ["Sb", "2b", 0, 0.1558, 0.5], ["O", "4c", 0.2172, 0.0064, 0.7399], ["O", "4c", 0.227, 0.3044, 0.74], ["O", "4c", 0.2321, 0.1592, 0.2661]]}}, "notes_on_the_results": {"notes": ["DFT reaches this structure both by itself and after a learned potential has taken the relaxation's first steps. No distortion of lower symmetry was looked for, except any that an order of spins or orbitals brings, so the crystal may be unstable against one.", "The lowest orders that were compared lie within 1 meV per magnetic atom of each other, so in this method the crystal would order only below about 10 K, if at all, unless other pairs of spins couple more strongly.", "Through their 6 O, Li1 to Li3 each share edges with 8 Li, 2 Gd and 2 Sb, and corners with 2 Li (Li–O–Li 171 to 172°), 2 Gd and 2 Sb. Through its 6 O, Li4 shares edges with 6 Li, 3 Gd and 3 Sb, and corners with 6 Li (Li–O–Li 171 to 172°). Through its 6 O, Gd shares edges with 9 Li and 3 Sb, and corners with 6 Li. Through its 6 O, Sb shares edges with 9 Li and 3 Gd, and corners with 6 Li.", "The formation energy is relative to bcc Li, ferromagnetic hcp Gd, rhombohedral Sb and O₂ molecules.", "The magnetic order is undecided, since the lowest states are too close to rank with confidence.", "The gap depends on the order: in r²SCAN and on the same k-points, another state, with opposed spins and no net moment, has a gap that is 0.13 eV wider.", "The band gap is indirect, from the zone-boundary point k = (0, 1, 0.5) to Γ. Both edges of the gap belong to the majority spin. The least direct gap within one spin lies at Γ. Here k is in the reciprocal axes of the conventional cell."]}, "run_times": {"relaxation_and_ground_state": ["The learned potential PET-OMat, first guess at the structure, which DFT may not use (12 atoms): 10 s on 4 vCPUs (AMD EPYC).", "r²SCAN single point, 8 runs (spin-polarised): from 20 s (12 atoms, 80 k-points, light settings) to 43 s (12 atoms, 80 k-points) on 4 vCPUs (Intel Xeon), summing to 3.9 min.", "r²SCAN single point, 4 runs (spin-polarised): from 10 s (24 atoms, 40 k-points, light settings) to 47 s (24 atoms, 144 k-points) on 16 vCPUs, summing to 79 s.", "r²SCAN relaxation, 2 runs (12 atoms, spin-polarised): 8 s (48 k-points, 6 steps) and 10 s (80 k-points, 5 steps) on 16 vCPUs.", "r²SCAN single point with band energies, 2 runs (12 atoms, 288 k-points, spin-polarised): 20 s (bands at 10 k-points) and 47 s (bands at 147 k-points) on 16 vCPUs (Intel Xeon).", "r²SCAN single point with band energies (12 atoms, 40 k-points, bands at 15 k-points, spin-polarised): 38 s on 4 vCPUs (Intel Xeon).", "r²SCAN+SOC single point with band energies (12 atoms, 40 k-points, bands at 15 k-points): 13 s on 16 vCPUs (Intel Xeon).", "Together these used 66 vCPU-minutes."]}}